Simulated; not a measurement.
{"formula": "Ca2MnAlO5", "space_group": "Ima2", "property": "relaxed structure and formation energy", "method": {"name": "r²SCAN+U (U = 1.7 eV on Mn)", "program": "dft", "known_error": "On oxides and halides with a U in our tests, it missed measured formation enthalpies by 0.03 eV per atom and volumes by 1% on average. Its competing phases and elements may have used any of our builds. Put on one zero, their energies agreed within 0.13 meV per atom in nine of ten, but about one magnetic run in fifty ended in another state."}, "notes": ["A learned potential took the relaxation's first steps, and DFT finished it. No distortion of lower symmetry was looked for, except any that an order of spins or orbitals brings, so the crystal may be unstable against one.", "The hull is built from a list of measured and predicted phases of these elements, in the same method. Most of those were relaxed by a learned potential and then loosely by DFT, which in a few left the potential's cell as it was.", "The energies of the metals with a U, and of O₂, F₂ and Cl₂, each have a shift that is fitted to measured formation enthalpies.", "The states at the Fermi level are averaged over about 0.1 eV.", "A label such as O1 counts that element's sites, in the structure's order.", "The formation energy is relative to fcc Ca, Mn's fitted energy, fcc Al and O₂'s fitted energy.", "Our list of phases has no other structure of this formula, so none was compared.", "r²SCAN+U can choose the wrong magnetic order, or give one to a crystal that really has none."], "caution": "Some of these results are doubtful; see the notes after them.", "values": {"formation_energy_eV_per_atom": -3.018, "energy_above_hull_meV_per_atom": 3, "band_gap_eV": 0.0, "states_at_fermi_level_per_eV_per_atom": 0.06, "unenhanced_sommerfeld_coefficient_mJ_per_K2_per_mol_of_atoms": 0.14, "density_g_per_cm3": 3.73, "volume_Å3_per_atom": 11.96, "magnetic_order": "ferromagnetic", "kind_of_order_is_decided_in_this_method": false, "net_moment_μB_per_formula_unit": 4.0, "dimensions_of_bonding": 3, "is_polar": true, "nearest_neighbours_Å": {"Al–O": 1.74, "Mn–O": 1.92, "Ca–O": 2.29}, "neighbours": {"Ca": "8 O (7 at 2.29 to 2.58 and 1 at 2.91 Å) [1 more O at 3.38 Å]", "Mn": "6 O (2 at 1.92, 2 at 1.93 and 2 at 2.22 Å) [MnO₆ octahedron, uneven bonds, angles 86 to 95°]", "Al": "4 O (2 at 1.74 and 2 at 1.80 Å) [AlO₄ tetrahedron, angles 107 to 119°]", "O1": "2 Al at 1.80 Å (132° apart) and 2 Ca at 2.37 Å", "O2": "2 Mn at 1.92 and 1.93 Å (168° apart) and 4 Ca at 2.48 to 2.58 Å", "O3": "1 Al at 1.74 Å, 1 Mn at 2.22 Å and 3 Ca (1 at 2.29, 1 at 2.50 and 1 at 2.91 Å)"}, "shortest_distances_of_other_pairs_Å": {"Ca–Mn": 3.06, "Ca–Al": 3.26, "Ca–Ca": 3.28, "Al–Al": 3.29, "Mn–Al": 3.71, "Mn–Mn": 3.83}, "lowest_mixture_of_other_formulas": [{"formula": "Ca2Al2O5", "space_group": "Ima2", "share_of_atoms": 0.5, "formation_energy_eV_per_atom": -3.39, "structure_is_from": "the Materials Project"}, {"formula": "CaMn2O4", "space_group": "Pbcm", "share_of_atoms": 0.389, "formation_energy_eV_per_atom": -2.469}, {"formula": "CaO", "space_group": "Fm-3m", "share_of_atoms": 0.111, "formation_energy_eV_per_atom": -3.293, "structure_is_from": "the Materials Project"}], "energy_above_that_mixture_meV_per_atom": 3}, "measured": ["Measured at an unlisted temperature: a = 14.953 Å, b = 5.463 Å and c = 5.231 Å (Wright et al., Journal of Materials Chemistry 12, 978, 2002; COD 7222231). The relaxed volume is 0.8% larger. In the measured cell, the relaxed fractional coordinates put every atom within 0.05 Å of its measured place.", "Measured: volume 11.87 Å³/atom (diffraction)."], "structure": {"cell": {"a": 14.712, "b": 5.544, "c": 5.279}, "sites": [["Ca", "8c", 0.111, 0.0291, 0], ["Mn", "4a", 0, 0, 0.4901], ["Al", "4b", 0.25, 0.5733, 0.0306], ["O", "4b", 0.25, 0.6441, 0.3641], ["O", "8c", 0.0135, 0.7465, 0.2417], ["O", "8c", 0.148, 0.0709, 0.4602]], "relaxed_in": "r²SCAN+U (U = 1.7 eV on Mn)", "before_relaxation": {"source": "a measured one from the Crystallography Open Database", "space_group": "Ima2", "cell": {"a": 14.953, "b": 5.463, "c": 5.231}, "sites": [["Ca", "8c", 0.1118, 0.0266, 0], ["Mn", "4a", 0, 0, 0.4931], ["Al", "4b", 0.25, 0.5732, 0.0346], ["O", "4b", 0.25, 0.638, 0.3716], ["O", "8c", 0.0115, 0.7479, 0.2427], ["O", "8c", 0.1481, 0.0664, 0.4641]]}}, "notes_on_the_results": {"notes": ["Through its 8 O, Ca shares faces with 3 Ca and 3 Mn, edges with 1 Mn and 1 Al, and corners with 9 Ca and 3 Al. Through its 6 O, Mn shares faces with 6 Ca, edges with 2 Ca, and corners with 4 Mn (Mn–O–Mn 168°) and 2 Al. Through its 4 O, Al shares edges with 2 Ca, and corners with 6 Ca, 2 Mn and 2 Al (Al–O–Al 132°).", "The relaxed crystal is itself among the listed phases, one from the Materials Project, and the Materials Project or the COD lists a sample in its space group.", "The gap depends on the magnetic order: on the k-points of the final runs in r²SCAN+U, an order with opposed spins at +4.6 meV per Mn has a gap of about 1.3 eV, where the given order has none.", "Occupations of the d shells' natural orbitals, out of 1 for each spin, with U = 1.7 eV on Mn: Mn, majority 1.00 × 3, 0.93, 0.53 and minority 0.23, 0.15, 0.10, 0.08, 0.07.", "The electrons with a U may settle in several states, and this is the lowest that a search found in this cell.", "It has no gap, as the valence and conduction bands overlap, by at least 0.54 eV.", "The crystal comes out as a metal with its U, which suits insulators: a U favours moments, and an order of charges or orbitals that would open a gap can be missed."]}, "run_times": {"relaxation_and_ground_state": ["r²SCAN+U single point, 4 runs (18 atoms, spin-polarised): from 14 s (24 k-points, light settings) to 24 s (48 k-points) on 4 vCPUs (AMD EPYC), summing to 72 s.", "r²SCAN+U single point, 15 runs (spin-polarised): from 15 s (18 atoms, 144 k-points, light settings) to 84 s (36 atoms, 200 k-points) on 16 vCPUs (AMD EPYC), summing to 9.5 min.", "r²SCAN+U search for the lowest filling of the orbitals, 3 runs (18 atoms, 15 k-points, spin-polarised, light settings): 13 to 27 s each on 4 vCPUs (AMD EPYC), summing to 54 s.", "r²SCAN+U relaxation, 5 runs (spin-polarised): from 31 s (18 atoms, 120 k-points, 6 steps) to 58 s (18 atoms, 400 k-points, 5 steps) on 16 vCPUs (AMD EPYC), summing to 3.5 min.", "r²SCAN+U single point, 2 runs (18 atoms, 72 k-points, spin-polarised): 21 to 24 s each on 4 vCPUs (AMD EPYC).", "r²SCAN+U relaxation (18 atoms, 200 k-points, spin-polarised, 7 steps): 41 s on 16 vCPUs (AMD EPYC).", "r²SCAN+U single point with band energies, 4 runs (18 atoms, 400 k-points, spin-polarised): from 30 s (bands at 8 k-points) to 62 s (bands at 184 k-points) on 16 vCPUs (AMD EPYC), summing to 2.9 min.", "Together these used 4.6 vCPU-hours."]}}